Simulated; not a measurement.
{"material": "amorphous SiO₂/largely crystalline HfO₂ with an oxide layer of Ga, at 3.6×10¹⁴ cations/cm²", "family": "thinner and thicker dipole layers between amorphous silica and largely crystalline hafnia", "design": {"dopant": "Ga", "codopant": null, "share": 50, "cations": 4}, "added_cations_1e14_per_cm2": {"Ga": 3.63}, "method": "Learned potentials made this structure. NEP89 quenched the two films, and PET-MAD relaxed them, and then, with every mass set to 25 u, melted the middle of the stack at 5000 K, held it at 3200 K for 4.5 ps, cooled it to 1400 K in 9 ps and then to 100 K, and relaxed it. r²SCAN at 500 eV (PAW, Γ point, dipole correction) then relaxed it for up to 12 steps, towards 0.12 eV/Å. Atoms tagged 0 stayed where the potentials put them, and those tagged 2 moved as one body. The undoped stacks' and crystalline oxides' values were calculated beforehand in the DFT code, with the same PAW files. A threshold shift is the vacuum step of a blank, which is the same stack with a layer of HfO₂, less this stack's. The blank's layer has as many cations as this one. What HSE06 adds to the blank is taken from a blank with eight. No cell was tested for whether bonds still join the silica to the hafnia.", "check_against_measurements": "At this dose the method failed its check. With La, Al and Y, mean shifts from the blank were 0.165 V off, where predicting no shift gives 0.166, though the three came out in the measured order. From the stack with no layer, which wasn't the check's zero, they were 0.05 V off. The measured values were interpolated or scaled from other doses, and the other elements and quantities are unchecked at this one. No measured shift was compared for Ga.", "limits": "There is no silicon channel, gate metal or fixed charge, and the layer was put at the interface by hand. The potentials have no explicit long-range electrostatics. PET-MAD's energies favour large dipoles more than r²SCAN's do, so it probably exaggerates differences between layers. The slab's free faces can set its gap. The melt's height is fixed by an assumed volume for each oxide, which the added thickness mostly repeats.", "note": "This is one small glass. Its step scatters from glass to glass by 0.6 to 1.2 V, depending on the layer, so only the mean of many is a prediction. A state's shares are as the DFT code divides it among the atoms, and another division would give other shares.", "zero_of_the_shifts": "The blank only adds HfO₂ to HfO₂, which should shift nothing, yet its vacuum step lies 0.21 ± 0.05 V from that of the stack with no layer, for an unknown cause. So the zero of these shifts is unsure by about that much, and those from the blank were mostly more negative than the measured ones.", "threshold_shift_of_all_cells_V": {"mean": 0.1, "standard_error": 0.074, "cells": 126, "mean_from_the_stack_with_no_layer": 0.311}, "r2SCAN": {"vacuum_step_hafnia_less_silica_eV": -1.738, "slab_gap_eV": 4.125, "highest_filled_state_shares": {"Si": 0.0, "O": 0.94, "Hf": 0.04, "Ga": 0.02}, "lowest_empty_state_shares": {"Si": 0.0, "O": 0.41, "Hf": 0.57, "Ga": 0.02}, "threshold_shift_V": 0.391, "largest_force_left_eV_per_angstrom": 0.067, "dopants": {"Ga": {"effective_coordination_number": 4.38, "oxygen_bond_angstrom": 1.887, "share_of_its_oxygens_on_Si": 0.28, "share_of_its_oxygens_on_Hf": 0.83}}, "Si_O_Si_bridges": 43, "oxygens_on_one_Si": 10, "O_O_bonds": 0}, "structure_from_the_learned_potentials": {"cell_angstrom": [10.5, 10.5, 28.0], "elements": "Si O Si O O Si Si O Si O O O O Si O Si O O O O Si O Si O O Si Si Si O O O O Si O O Si O O O Si O O O Si O Si O O O O O O O Si Si O O O O O O O Si Si Si O Si O O Si O O Hf Hf Hf Hf Hf O O O Hf Hf O Hf Hf O O O O O O Hf O O O O O O Hf Hf O Hf O O O O O O Hf O O O Hf O Hf O Hf Hf O O O O O Hf O Hf O O O O O Hf Hf O Hf Hf O O O O O O O O Ga Ga O O O Ga O O Ga O", "tags": "1111001010010000000001011110000101010010101000101011001100011111111100112221222221112211211212121111121211121212221211212212121212211221211121221111111111", "positions_angstrom": [[6.916, 4.726, 9.261], [5.096, 5.273, 14.161], [1.487, 2.673, 10.511], [9.192, 0.064, 12.796], [0.617, 8.298, 5.939], [5.634, 7.336, 8.62], [3.932, 4.344, 13.514], [6.863, 6.361, 9.07], [9.203, 9.801, 11.369], [8.092, 10.269, 8.016], [0.619, 5.64, 6.075], [4.82, 7.928, 9.888], [3.835, 1.949, 5.449], [0.667, 4.243, 6.905], [4.625, 6.351, 7.794], [8.202, 0.136, 6.421], [4.425, 3.103, 7.691], [7.179, 9.641, 5.609], [0.771, 4.534, 8.504], [8.822, 2.155, 8.65], [4.677, 1.736, 8.529], [5.404, 4.357, 9.731], [8.435, 2.931, 7.283], [2.494, 9.194, 9.894], [2.473, 4.795, 14.085], [3.388, 8.538, 13.363], [4.113, 3.675, 10.441], [1.352, 7.004, 6.535], [7.817, 1.752, 6.298], [5.42, 7.312, 5.448], [9.778, 3.491, 6.583], [0.133, 9.951, 10.642], [3.579, 0.453, 6.092], [8.88, 2.733, 12.595], [2.006, 3.444, 6.472], [3.272, 7.834, 10.393], [9.753, 10.49, 5.941], [1.272, 7.04, 8.169], [2.78, 9.985, 13.097], [5.799, 8.831, 6.014], [4.028, 2.771, 13.985], [2.869, 7.014, 5.987], [2.532, 3.855, 9.999], [7.788, 0.97, 9.064], [6.238, 1.427, 8.853], [0.658, 9.84, 6.437], [7.944, 4.128, 10.383], [2.009, 0.063, 5.882], [3.245, 0.823, 15.426], [0.725, 9.852, 8.046], [8.106, 0.19, 10.482], [9.082, 8.159, 11.626], [3.978, 0.544, 7.67], [3.627, 3.347, 6.295], [9.975, 6.771, 11.896], [1.488, 1.349, 9.535], [5.976, 8.555, 7.607], [4.214, 4.76, 5.696], [7.401, 4.099, 7.806], [0.418, 6.999, 13.195], [9.197, 5.358, 12.209], [4.224, 2.072, 10.062], [9.15, 3.894, 11.48], [1.265, 5.925, 9.339], [9.424, 1.5, 13.549], [6.559, 6.383, 16.853], [1.258, 10.216, 9.528], [0.213, 6.378, 10.482], [4.566, 9.791, 5.531], [4.319, 6.324, 6.191], [0.043, 3.384, 10.778], [2.72, 6.368, 9.957], [6.825, 4.455, 21.02], [9.412, 2.702, 22.119], [4.162, 9.704, 22.112], [2.732, 7.876, 17.038], [9.414, 9.702, 22.116], [8.265, 0.956, 22.544], [5.416, 6.203, 20.536], [2.694, 6.204, 20.732], [1.578, 4.455, 21.023], [5.308, 6.104, 18.458], [1.242, 2.895, 16.97], [10.322, 3.061, 18.452], [9.411, 6.201, 22.118], [5.456, 4.458, 22.495], [8.88, 1.939, 17.941], [6.49, 4.418, 18.912], [0.206, 7.957, 22.485], [1.447, 6.205, 16.401], [1.646, 9.645, 16.954], [1.578, 7.956, 21.015], [3.217, 7.694, 12.01], [8.264, 4.455, 22.547], [3.922, 0.746, 18.35], [0.205, 4.45, 22.493], [4.01, 4.516, 18.676], [3.781, 2.858, 16.873], [2.381, 1.326, 13.6], [2.589, 4.518, 17.23], [6.081, 0.761, 14.78], [6.827, 7.95, 21.017], [4.027, 7.91, 18.632], [2.691, 2.707, 20.735], [4.529, 8.75, 16.362], [1.033, 0.893, 18.806], [4.195, 4.264, 11.934], [0.167, 2.697, 20.537], [2.375, 1.155, 17.189], [7.946, 6.201, 20.725], [6.639, 8.005, 18.859], [5.412, 2.713, 20.536], [6.828, 0.955, 21.017], [2.691, 9.706, 20.724], [0.126, 9.497, 18.326], [5.454, 0.956, 22.484], [5.33, 2.784, 18.442], [5.214, 9.689, 18.45], [8.265, 7.948, 22.544], [0.501, 1.564, 13.964], [7.941, 2.707, 20.73], [3.015, 7.959, 22.542], [1.423, 4.674, 18.872], [4.162, 2.706, 22.122], [9.463, 7.645, 18.125], [1.576, 0.955, 21.018], [9.106, 9.858, 17.08], [3.015, 0.953, 22.543], [3.991, 6.105, 16.699], [0.164, 9.706, 20.531], [5.456, 7.955, 22.488], [7.778, 1.084, 16.605], [5.354, 6.861, 15.273], [3.014, 4.458, 22.552], [4.163, 6.206, 22.121], [7.777, 8.138, 17.146], [5.414, 9.701, 20.529], [1.362, 7.794, 18.765], [8.671, 1.533, 14.956], [6.627, 9.878, 16.995], [0.171, 6.2, 20.538], [6.415, 0.992, 18.944], [0.205, 0.95, 22.491], [7.938, 9.702, 20.735], [4.862, 1.972, 15.445], [0.019, 6.19, 18.613], [2.754, 7.716, 14.669], [2.149, 2.204, 11.889], [6.26, 2.502, 16.661], [5.793, 9.554, 15.068], [9.461, 4.768, 18.197], [7.051, 8.116, 15.176], [1.516, 6.314, 14.447], [4.978, 8.453, 13.757]]}, "structure_after_r2SCAN": {"cell_angstrom": [10.5, 10.5, 28.0], "elements": "Si O Si O O Si Si O Si O O O O Si O Si O O O O Si O Si O O Si Si Si O O O O Si O O Si O O O Si O O O Si O Si O O O O O O O Si Si O O O O O O O Si Si Si O Si O O Si O O Hf Hf Hf Hf Hf O O O Hf Hf O Hf Hf O O O O O O Hf O O O O O O Hf Hf O Hf O O O O O O Hf O O O Hf O Hf O Hf Hf O O O O O Hf O Hf O O O O O Hf Hf O Hf Hf O O O O O O O O Ga Ga O O O Ga O O Ga O", "tags": "1111001010010000000001011110000101010010101000101011001100011111111100112221222221112211211212121111121211121212221211212212121212211221211121221111111111", "positions_angstrom": [[6.903, 4.727, 9.25], [4.935, 5.414, 14.145], [1.457, 2.705, 10.468], [9.181, 0.083, 12.791], [0.617, 8.298, 5.939], [5.634, 7.336, 8.62], [3.804, 4.469, 13.462], [6.863, 6.361, 9.07], [9.18, 9.822, 11.358], [8.092, 10.269, 8.016], [0.619, 5.64, 6.075], [4.805, 7.928, 9.885], [3.835, 1.949, 5.449], [0.667, 4.243, 6.905], [4.625, 6.351, 7.794], [8.202, 0.136, 6.421], [4.425, 3.103, 7.691], [7.179, 9.641, 5.609], [0.771, 4.534, 8.504], [8.822, 2.155, 8.65], [4.677, 1.736, 8.529], [5.397, 4.36, 9.724], [8.435, 2.931, 7.283], [2.49, 9.219, 9.876], [2.338, 4.931, 14.005], [3.262, 8.642, 13.307], [4.097, 3.687, 10.423], [1.352, 7.004, 6.535], [7.817, 1.752, 6.298], [5.42, 7.312, 5.448], [9.778, 3.491, 6.583], [0.122, 9.96, 10.648], [3.579, 0.453, 6.092], [8.842, 2.752, 12.551], [2.006, 3.444, 6.472], [3.25, 7.85, 10.372], [9.753, 10.49, 5.941], [1.272, 7.04, 8.169], [2.639, 10.077, 13.033], [5.799, 8.831, 6.014], [3.878, 2.902, 13.954], [2.869, 7.014, 5.987], [2.528, 3.854, 9.95], [7.788, 0.97, 9.064], [6.238, 1.427, 8.853], [0.658, 9.84, 6.437], [7.927, 4.137, 10.367], [2.009, 0.063, 5.882], [3.12, 0.952, 15.415], [0.725, 9.852, 8.046], [8.091, 0.21, 10.484], [9.005, 8.183, 11.563], [3.978, 0.544, 7.67], [3.627, 3.347, 6.295], [9.907, 6.809, 11.845], [1.458, 1.363, 9.523], [5.976, 8.555, 7.607], [4.214, 4.76, 5.696], [7.401, 4.099, 7.806], [0.304, 7.113, 13.157], [9.167, 5.383, 12.183], [4.222, 2.078, 10.066], [9.128, 3.918, 11.452], [1.249, 5.932, 9.335], [9.354, 1.534, 13.527], [6.352, 6.579, 16.835], [1.241, 10.229, 9.525], [0.182, 6.404, 10.459], [4.566, 9.791, 5.531], [4.319, 6.324, 6.191], [0.02, 3.422, 10.75], [2.699, 6.373, 9.968], [6.57, 4.668, 20.973], [9.157, 2.915, 22.072], [3.907, 9.917, 22.065], [2.528, 8.072, 16.98], [9.159, 9.914, 22.069], [8.01, 1.168, 22.497], [5.161, 6.416, 20.489], [2.439, 6.417, 20.684], [1.323, 4.668, 20.976], [5.082, 6.304, 18.413], [1.054, 3.086, 16.933], [10.112, 3.254, 18.394], [9.156, 6.414, 22.071], [5.201, 4.671, 22.448], [8.67, 2.163, 17.853], [6.266, 4.627, 18.865], [-0.05, 8.17, 22.438], [1.26, 6.375, 16.338], [1.435, 9.839, 16.897], [1.323, 8.168, 20.968], [3.154, 7.745, 11.989], [8.009, 4.668, 22.5], [3.694, 0.935, 18.318], [-0.05, 4.663, 22.446], [3.789, 4.71, 18.63], [3.587, 3.045, 16.823], [2.28, 1.41, 13.576], [2.386, 4.702, 17.189], [5.92, 0.934, 14.75], [6.572, 8.163, 20.97], [3.787, 8.116, 18.587], [2.436, 2.92, 20.688], [4.34, 8.929, 16.319], [0.822, 1.095, 18.757], [4.129, 4.339, 11.895], [-0.088, 2.91, 20.49], [2.174, 1.338, 17.14], [7.691, 6.414, 20.678], [6.405, 8.217, 18.82], [5.157, 2.926, 20.489], [6.573, 1.168, 20.97], [2.436, 9.918, 20.677], [-0.078, 9.698, 18.279], [5.199, 1.169, 22.437], [5.133, 2.987, 18.388], [4.99, 9.883, 18.402], [8.01, 8.161, 22.497], [0.415, 1.647, 13.989], [7.686, 2.919, 20.683], [2.76, 8.171, 22.495], [1.206, 4.882, 18.828], [3.907, 2.919, 22.074], [9.254, 7.843, 18.085], [1.321, 1.167, 20.97], [8.885, 10.059, 17.078], [2.76, 1.166, 22.496], [3.791, 6.297, 16.66], [-0.091, 9.919, 20.484], [5.201, 8.168, 22.441], [7.588, 1.251, 16.54], [5.175, 7.023, 15.236], [2.759, 4.671, 22.505], [3.908, 6.418, 22.074], [7.566, 8.329, 17.118], [5.159, 9.913, 20.482], [1.134, 7.994, 18.713], [8.543, 1.595, 14.901], [6.415, 10.073, 16.963], [-0.084, 6.413, 20.491], [6.195, 1.201, 18.897], [-0.05, 1.163, 22.444], [7.683, 9.915, 20.688], [4.707, 2.148, 15.422], [-0.198, 6.386, 18.56], [2.627, 7.84, 14.619], [2.095, 2.264, 11.865], [6.082, 2.697, 16.615], [5.615, 9.727, 15.04], [9.254, 4.962, 18.139], [6.878, 8.3, 15.158], [1.391, 6.436, 14.405], [4.839, 8.607, 13.73]]}, "run_times": ["melt and quench of 2 cells with the learned potential PET-MAD, 64 runs (154 atoms): 1,950 to 4,652 s each on 4 vCPUs (AMD EPYC, Intel Xeon).", "r²SCAN relaxation, 128 runs (154 atoms): 86 to 663 s each on 16 vCPUs (AMD EPYC, Intel Xeon).", "HSE06 single point, 4 runs (154 atoms): 330 to 685 s each on 16 vCPUs (AMD EPYC, Intel Xeon)."]}